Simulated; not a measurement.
{"formula": "Cu2InRuO6", "space_group": "C2/c", "property": "Bader charges", "method": {"name": "r²SCAN+U (U = 3 eV on Cu), with Bader's analysis of the density", "program": "our DFT code", "known_error": "In our tests on over 100 crystals, our DFT code's and VASP's mean charges of an element differed by 0.01 e in the median, and by about 0.3 e at most, in perchlorates, where our DFT code's match a calculation with all the electrons."}, "notes": ["Sites are numbered by element in the order of the structure's list, and are given only where an element's atoms differ by 0.05 e or more.", "A Bader charge is not an oxidation state: in a salt it's usually smaller, and in an alloy it also counts how the atoms share the space.", "Our own script averages the atoms' charges, and gives any maximum of the density on a bond between two like atoms of a non-metal or metalloid to those atoms.", "The remaining notes are on the crystal's structure and ground state.", "r²SCAN+U can choose the wrong magnetic order, or give one to a crystal that really has none.", "Where Cu is beyond divalent, the gap and the moments can be false: r²SCAN with a U gave both to LaCuO₃, whose films are paramagnetic metals (Wang et al., arXiv:2504.07369, 2025)."], "caution": "The crystal's structure or ground state is in some doubt; see the notes after the results.", "structure": {"cell": {"a": 9.834, "b": 8.85, "c": 5.488, "beta": 95.74}, "sites": [["Cu", "8f", 0.1949, 0.0942, 0.2706], ["In", "4e", 0, 0.4072, 0.25], ["Ru", "4e", 0, 0.7836, 0.25], ["O", "8f", 0.1063, 0.2393, 0.0645], ["O", "8f", 0.1089, 0.3988, 0.6162], ["O", "8f", 0.1233, 0.0855, 0.6279]], "relaxed_in": "r²SCAN+U (U = 3 eV on Cu)", "starting_structure": "a calculated one from the Alexandria database"}, "values": {"mean_charges_e": {"Cu": 1.19, "In": 1.96, "Ru": 2.14, "O": -1.08}, "charges_of_unlike_sites_e": {"O1": -1.07, "O2": -1.22, "O3": -0.96}, "mean_basin_volumes_Å3": {"Cu": 11.2, "In": 11.7, "Ru": 9.9, "O": 12.5}}, "ground_state": {"method": "r²SCAN+U", "program": "our DFT code", "energy_above_hull_meV_per_atom": 115, "magnetic_order": "antiferromagnetic"}, "notes_on_the_results": {"notes": ["The remaining notes are on the crystal's structure and ground state.", "The crystal has moments on Ru, which has no U, and in our tests on such compounds the gap in r²SCAN+U was typically a third of HSE06's.", "The ground state leaves out spin–orbit coupling, which is strong on Ru, and can change or remove the moments, and with them the order and any gap."]}, "run_times": {"this_property": ["Our DFT code, r²SCAN+U single point with Bader charges (40 atoms, 90 k-points, spin-polarised): 86 s on 16 vCPUs (AMD EPYC)."]}}